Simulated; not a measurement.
{"formula": "Ba3GeO4", "space_group": "Pmn2_1", "property": "electric field gradients and quadrupole couplings", "method": {"name": "r²SCAN", "program": "dft", "known_error": "In our tests on 74 crystals, 83 quadrupole couplings of various elements lay typically 10% from the measured ones, and within 25% four times in five, though small ones can be far off."}, "notes": ["The gradients are for atoms at rest. Vzz is the tensor's principal value of largest size. A coupling is the size of eQVzz/h, for the isotope's tabulated quadrupole moment Q (Stone, IAEA, INDC(NDS)-0833, 2021). A site's number counts its element's sites in the structure's order.", "The remaining notes are on the crystal's structure and ground state.", "The gap in r²SCAN is typically 20 to 30% too narrow, by our tests."], "caution": "Some of these results are doubtful; see the notes after them.", "structure": {"cell": {"a": 11.171, "b": 5.403, "c": 5.411}, "sites": [["Ba", "2a", 0, 0.2522, 0], ["Ba", "4b", 0.2497, 0.2504, 0.5035], ["Ge", "2a", 0, 0.7278, 0.5251], ["O", "2a", 0, 0.3963, 0.4919], ["O", "2a", 0, 0.7602, 0.8564], ["O", "4b", 0.2301, 0.2546, 0.0121]], "relaxed_in": "r²SCAN", "starting_structure": "a calculated one from the Alexandria database"}, "values": {"sites": {"Ba1": {"Vzz_1e21_V_per_m2": -16.1, "asymmetry": 0.27, "isotope": "137Ba", "quadrupole_coupling_size_MHz": 92.0, "highest_NQR_line_MHz": 46.6}, "Ba2": {"Vzz_1e21_V_per_m2": 16.4, "asymmetry": 0.08, "isotope": "137Ba", "quadrupole_coupling_size_MHz": 93.8, "highest_NQR_line_MHz": 47.0}, "Ge": {"Vzz_1e21_V_per_m2": 28.0, "asymmetry": 0.65, "isotope": "73Ge", "quadrupole_coupling_size_MHz": 133, "highest_NQR_line_MHz": 21.4}, "O1": {"Vzz_1e21_V_per_m2": 5.03, "asymmetry": 0.92, "Vzz_axis": "along b (towards a neighbouring Ge)", "isotope": "17O", "quadrupole_coupling_size_MHz": 3.11, "highest_NQR_line_MHz": 0.834}, "O2": {"Vzz_1e21_V_per_m2": 5.0, "asymmetry": 0.92, "Vzz_axis": "along c (towards a neighbouring Ge)", "isotope": "17O", "quadrupole_coupling_size_MHz": 3.1, "highest_NQR_line_MHz": 0.829}, "O3": {"Vzz_1e21_V_per_m2": 1.72, "asymmetry": 0.04, "Vzz_axis": "along a (towards a neighbouring Ba)", "isotope": "17O", "quadrupole_coupling_size_MHz": 1.06, "highest_NQR_line_MHz": 0.319}}}, "ground_state": {"method": "r²SCAN", "program": "dft", "energy_above_hull_meV_per_atom": 127, "magnetic_order": "none"}, "notes_on_the_results": {"notes": ["By Löwdin's projections, O1's p orbital along the axis of Vzz holds 1.56 electrons, and the two across it 1.71 each on average; O2's p orbital along the axis of Vzz holds 1.57 electrons, and the two across it 1.71 each on average; O3's p orbital along the axis of Vzz holds 1.64 electrons, and the two across it 1.67 each on average. These counts move charge from anions to cations, so they compare only between sites with like neighbours, and to about 0.03 electron. In our tests an imbalance of under 0.2 electron followed the gradient poorly.", "Where the asymmetry is near 1, Vzz's sign and axis say little."]}, "run_times": {"this_property": ["r²SCAN single point with electric field gradients (16 atoms, 144 k-points): 26 s on 4 vCPUs (AMD EPYC).", "r²SCAN single point (16 atoms, 144 k-points): 38 s on 4 vCPUs (AMD EPYC).", "Together these used 4.3 vCPU-minutes."]}}